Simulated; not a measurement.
{"formula": "Zr2Rh", "space_group": "I4/mcm", "property": "electron–phonon coupling and superconductivity", "method": {"name": "An attempt at harmonic phonons and their coupling to the electrons by linear response in r²SCAN, without spin–orbit coupling", "program": "dft", "known_error": "In our tests, several metals that have been made had an imaginary phonon in PBEsol, and of the 48 that didn't, three had one in r²SCAN."}, "notes": ["The remaining notes are on the crystal's structure and ground state.", "A real form can lie above another if it is made at high pressure or temperature. DFT can also misrank two forms, as r²SCAN puts rutile above anatase, and hcp Co above bcc."], "structure": {"cell": {"a": 6.487, "c": 5.669}, "sites": [["Zr", "8h", 0.1675, 0.6675, 0], ["Rh", "4a", 0, 0, 0.25]], "relaxed_in": "r²SCAN", "starting_structure": "a calculated one from the Materials Project"}, "values": {"electron_phonon_coupling_lambda": null, "superconducting_temperature_K": null}, "measured": ["The measured superconducting critical temperature is 11.3 K, by heat capacity (Fisk et al., Solid State Communications, 1974)."], "ground_state": {"method": "r²SCAN", "program": "dft", "energy_above_hull_meV_per_atom": 7, "magnetic_order": "none"}, "notes_on_the_results": {"notes": ["No value is given. Its phonons are real at the calculated wavevectors but come out imaginary between them, as they do in a crystal that is nearly unstable, or on a mesh that is too coarse. One such is 3.1i meV, which may be a real instability or the interpolation's fault. There were 4 runs, in which the phonons' mesh, the k-points and the Fermi surface's mesh stood for supercells of the following widths. At 11, 34 and 91 Å, some phonons came out imaginary between the calculated wavevectors. At 16, 32 and 97 Å, the same happened. At 19, 39 and 117 Å, a calculated phonon was imaginary, at 0.8i meV. At 22, 43 and 97 Å, some phonons came out imaginary between the calculated wavevectors. No larger mesh was tried, by our limits on a calculation's memory and time.", "The remaining notes are on the crystal's structure and ground state.", "The crystal lies 7 meV per atom above another structure of this formula, one built by analogy with a form of Ti₂Rh, in space group I4/mmm."]}, "run_times": {"this_property": ["r²SCAN single point, 2 runs (6 atoms): 5 s (72 k-points) and 9 s (9×9×9 k-mesh) on 4 vCPUs (AMD EPYC).", "r²SCAN relaxation (6 atoms, 7×7×7 k-mesh, 2 steps): 8 s on 4 vCPUs (AMD EPYC).", "r²SCAN DFPT electron–phonon coupling with its ground state, Boltzmann resistivity and Eliashberg equations, completed despite an imaginary phonon, 3 runs (6 atoms): from 4.3 min (6×6×6 k-mesh, 3×3×3 q-mesh, 18×18×18 fine k- and q-mesh) to 50 min (432 k-points, 16-point q-mesh, 8,192-point fine k- and q-mesh) on 60 vCPUs (Intel Xeon), summing to 61 min.", "r²SCAN DFPT electron–phonon coupling with its ground state, Boltzmann resistivity and Eliashberg equations, stopped early after an imaginary phonon (6 atoms, 360 k-points, 45-point q-mesh): 25 min on 60 vCPUs (Intel Xeon).", "Together these used 87 vCPU-hours."]}}